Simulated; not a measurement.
{"formula": "Cs2RbScF6", "space_group": "Fm-3m", "property": "Bader charges", "method": {"name": "r²SCAN, with Bader's analysis of the density", "program": "our DFT code", "known_error": "In our tests on over 100 crystals, our DFT code's and VASP's mean charges of an element differed by 0.01 e in the median, and by about 0.3 e at most, in perchlorates, where our DFT code's match a calculation with all the electrons."}, "notes": ["A Bader charge is not an oxidation state: in a salt it's usually smaller, and in an alloy it also counts how the atoms share the space.", "Our own script averages the atoms' charges, and gives any maximum of the density on a bond between two like atoms of a non-metal or metalloid to those atoms.", "The remaining notes are on the crystal's structure and ground state.", "The gap of a halide in r²SCAN is typically 25 to 35% too narrow, by our tests."], "structure": {"cell": {"a": 9.372}, "sites": [["Cs", "8c", 0.25, 0.25, 0.25], ["Rb", "4a", 0, 0, 0], ["Sc", "4b", 0.5, 0.5, 0.5], ["F", "24e", 0.2847, 0, 0]], "relaxed_in": "r²SCAN", "starting_structure": "a calculated one from the Materials Project"}, "values": {"mean_charges_e": {"Cs": 0.93, "Rb": 0.9, "Sc": 2.23, "F": -0.83}, "mean_basin_volumes_Å3": {"Cs": 36.6, "Rb": 23.6, "Sc": 8.0, "F": 16.8}}, "ground_state": {"method": "r²SCAN", "program": "our DFT code", "energy_above_hull_meV_per_atom": 0, "magnetic_order": "none"}, "run_times": {"this_property": ["Our DFT code, r²SCAN single point with Bader charges (10 atoms, 6×6×6 k-mesh): 10 s on 4 vCPUs (Intel Xeon)."]}}